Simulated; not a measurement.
{"formula": "MoCrGaC", "space_group": "P6_3mc", "property": "electric field gradients and quadrupole couplings", "method": {"name": "r²SCAN", "program": "dft", "known_error": "In our tests on 74 crystals, none a known magnet or with a U, 83 quadrupole couplings lay typically 10% from the measured ones, but small ones can be far off, and in four salts with nearly degenerate d orbitals Fe's Mössbauer splittings were mostly 1.6 to 3 times too large."}, "notes": ["The gradients are for atoms at rest. Vzz is the tensor's principal value of largest size. A coupling is the size of eQVzz/h, for the isotope's tabulated quadrupole moment Q (Stone, IAEA, INDC(NDS)-0833, 2021).", "The gradients are those of the magnetic state, whose order, uneven filling of the orbitals or slight distortion can give a site a gradient or an asymmetry that the structure's symmetry forbids. Where it makes a site's atoms differ, the largest is given. An NQR line leaves out the hyperfine field of that order, which would split it.", "The remaining notes are on the crystal's structure and ground state.", "r²SCAN puts the magnetic metals Cr, Fe and Co too low in energy beside many of their compounds, so one that has been made can seem unstable, most of all where that element is among its competing phases.", "r²SCAN can give a metal moments that are too large, or that the real one lacks, and can choose the wrong order."], "caution": "Some of these results are doubtful; see the notes after them.", "structure": {"cell": {"a": 3.004, "c": 12.967}, "sites": [["Mo", "2b", "1/3", "2/3", 0], ["Cr", "2b", "1/3", "2/3", 0.3278], ["Ga", "2b", "1/3", "2/3", 0.6651], ["C", "2a", 0, 0, 0.4046]], "relaxed_in": "r²SCAN", "starting_structure": "a calculated one from the Open Quantum Materials Database"}, "values": {"sites": {"Mo": {"Vzz_1e21_V_per_m2": -0.46, "asymmetry": 0.0, "isotope": "95Mo", "quadrupole_coupling_size_MHz": 0.245, "highest_NQR_line_MHz": 0.073}, "Cr": {"Vzz_1e21_V_per_m2": 1.68, "asymmetry": 0.0, "isotope": "53Cr", "quadrupole_coupling_size_MHz": 6.08, "highest_NQR_line_MHz": 3.04}, "Ga": {"Vzz_1e21_V_per_m2": -14.2, "asymmetry": 0.0, "Vzz_axis": "along c", "isotope": "69Ga", "quadrupole_coupling_size_MHz": 58.7, "highest_NQR_line_MHz": 29.3}, "C": {"Vzz_1e21_V_per_m2": 0.16, "asymmetry": 0.0}}}, "ground_state": {"method": "r²SCAN", "program": "dft", "energy_above_hull_meV_per_atom": 3, "magnetic_order": "antiferromagnetic"}, "notes_on_the_results": {"notes": ["By Löwdin's projections, Ga's p orbital along the axis of Vzz holds 0.99 electrons, and the two across it 0.62 each on average. These counts move charge from anions to cations, so they compare only between sites with like neighbours, and to about 0.03 electron. In our tests such counts followed large changes of a gradient, but not always those of about 10%.", "At Mo, Cr and C, a coarser mesh of k-points may change the gradient by up to a quarter, or by 0.04 × 10²¹ V/m² where it is small."]}, "run_times": {"this_property": ["r²SCAN single point with electric field gradients, 2 runs (8 atoms, spin-polarised): 53 s (2,205 k-points) and 79 s (5,103 k-points) on 16 vCPUs (Intel Xeon).", "r²SCAN single point (8 atoms, 1,024 k-points, spin-polarised): 25 s on 16 vCPUs (Intel Xeon).", "Together these used 42 vCPU-minutes."]}}